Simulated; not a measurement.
{"formula": "AgScSe2", "space_group": "P-3m1", "property": "spin–orbit splittings at the band edges", "method": {"name": "r²SCAN with spin–orbit coupling", "program": "dft", "known_error": "In our tests on 11 semiconductors with no atom heavier than tellurium, r²SCAN's split-off energies were typically 5% under the measured ones (in Carrier and Wei, arXiv:cond-mat/0403409), while its gaps are usually too narrow, and its spin splittings have had only one test against measurement (Sakano et al., arXiv:1205.3005)."}, "notes": ["The bands, and so the gap, were made self-consistent with spin–orbit coupling, with no atom moved.", "The crystal has an inversion, which with time reversal keeps every level twofold, so no band's spins are split.", "The remaining notes are on the crystal's structure and ground state.", "r²SCAN puts Cu's and Ag's filled d levels too high, so such a compound's gap is typically 0.6 to 1.1 eV too narrow, and can close."], "structure": {"cell": {"a": 3.896, "c": 6.626}, "sites": [["Ag", "1a", 0, 0, 0], ["Sc", "1b", 0, 0, 0.5], ["Se", "2d", "1/3", "2/3", 0.2683]], "relaxed_in": "r²SCAN", "starting_structure": "a calculated one from the Materials Project"}, "values": {"r²SCAN_gap_without_the_coupling_eV": 0.98, "r²SCAN_gap_with_the_coupling_eV": 0.86, "valence_top_at": "A", "conduction_bottom_at": "L", "valence_spin_splitting_meV": 0, "valence_spin_splitting_coefficient_α_eV_Å": 0, "conduction_spin_splitting_meV": 0, "conduction_spin_splitting_coefficient_α_eV_Å": 0}, "ground_state": {"method": "r²SCAN", "program": "dft", "energy_above_hull_meV_per_atom": 0, "magnetic_order": "none"}, "notes_on_the_results": {"notes": ["Without the coupling, neither edge is a threefold level that lies clear of the other bands, so no split-off energy is given."]}, "run_times": {"this_property": ["r²SCAN+SOC single point with band energies (4 atoms, 144 k-points, with a search for the band edges): 31 s on 16 vCPUs (Intel Xeon)."]}}